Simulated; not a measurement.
{"formula": "LiInF4", "space_group": "Pbcn", "property": "band gap", "method": {"name": "HSE06, without phonons or spin–orbit coupling, but for the values that name the coupling", "program": "dft"}, "values": {"band_gap_eV": 6.63, "gap_type": "direct", "valence_top_at": "Γ", "conduction_bottom_at": "Γ", "least_direct_gap_eV": 6.63, "band_gap_with_spin_orbit_eV": 6.63}, "structure": {"cell": {"a": 4.759, "b": 11.683, "c": 4.977}, "sites": [["Li", "4c", 0, 0.0551, 0.25], ["In", "4c", 0, 0.3322, 0.25], ["F", "8d", 0.2273, 0.1916, 0.0833], ["F", "8d", 0.2362, 0.0561, 0.5676]], "relaxed_in": "r²SCAN", "starting_structure": "a measured one from the Crystallography Open Database"}, "ground_state": {"method": "r²SCAN", "program": "dft", "energy_above_hull_meV_per_atom": 0, "band_gap_eV": 5.18, "magnetic_order": "none"}, "notes_on_the_results": {"notes": ["Spin–orbit coupling doesn't change the gap in r²SCAN on this structure, and so is taken not to change HSE06's."], "on_the_method": {"known_error": "In our tests on 19 halides to which it gave over 6 eV, HSE06 was 2 eV narrower than the measured gap on average."}}, "run_times": {"this_property": ["HSE06 single point with band energies (24 atoms, 18 k-points, bands at 6 k-points): 23 s on 16 vCPUs (AMD EPYC).", "r²SCAN+SOC single point with band energies (24 atoms, 32 k-points, with a search for the band edges over many further k-points): 15 s on 16 vCPUs (AMD EPYC).", "Together these used 10 vCPU-minutes.", "Of these, the runs added for a study of the band edges with spin–orbit coupling (methods run: r²SCAN+SOC) used 4.0 vCPU-minutes.", "A calculation may also rest on runs that weren't added for it."]}}